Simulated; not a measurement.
{"formula": "Na4U3MoN8", "space_group": "R-3m", "property": "electric field gradients and quadrupole couplings", "method": {"name": "r²SCAN", "program": "dft", "known_error": "In our tests on 74 crystals, none a known magnet or with a U, 83 quadrupole couplings lay typically 10% from the measured ones, but small ones can be far off, and in four salts with nearly degenerate d orbitals Fe's Mössbauer splittings were mostly 1.6 to 3 times too large."}, "notes": ["The gradients are for atoms at rest. Vzz is the tensor's principal value of largest size. A coupling is the size of eQVzz/h, for the isotope's tabulated quadrupole moment Q (Stone, IAEA, INDC(NDS)-0833, 2021). A site's number counts its element's sites in the structure's order.", "Spin–orbit coupling is left out, which can move the gradients at and beside U. In our tests it moved some heavy elements' by next to nothing, and Bi's in Bi₂Se₃ by over half.", "The remaining notes are on the crystal's structure and ground state.", "A partly filled 5f shell has several states in r²SCAN, and a calculation can end in one that is up to 0.1 eV per atom above the lowest, with another gap and another ranking of the magnetic orders. In our tests against measurement, r²SCAN bound U₂N₃ too strongly, by 0.12 to 0.15 eV per atom, though it had UN's formation energy right.", "The ground state's moments on uranium are the spins alone, without the orbital moments that spin–orbit coupling brings. The real moments on uranium, and their order, may be quite different, or they may vanish.", "r²SCAN puts the filled 5f levels of uranium too high and the empty ones too low, so the real gap may be much wider than r²SCAN's.", "The ground state's band edges weren't searched for again with spin–orbit coupling, so its gap with that may be too wide. The ground state's two gaps alone don't show whether spin–orbit coupling has inverted the bands.", "With spin–orbit coupling a gap in r²SCAN is usually too narrow, unless the bands are inverted, so it needn't be nearer the real one than the gap without.", "r²SCAN can choose the wrong magnetic order, or give one to a crystal that really has none."], "caution": "Some of these results are doubtful; see the notes after them.", "values": {"sites": {"Na1": {"Vzz_1e21_V_per_m2": -0.64, "asymmetry": 0.03, "isotope": "23Na", "quadrupole_coupling_size_MHz": 1.62, "highest_NQR_line_MHz": 0.811}, "Na2": {"Vzz_1e21_V_per_m2": -0.78, "asymmetry": 0.06, "isotope": "23Na", "quadrupole_coupling_size_MHz": 1.97, "highest_NQR_line_MHz": 0.988}, "U": {"Vzz_1e21_V_per_m2": null}, "Mo": {"Vzz_1e21_V_per_m2": -1.12, "asymmetry": 0.83, "isotope": "95Mo", "quadrupole_coupling_size_MHz": 0.594, "highest_NQR_line_MHz": 0.162}, "N1": {"Vzz_1e21_V_per_m2": 1.61, "asymmetry": 0.28, "isotope": "14N", "quadrupole_coupling_size_MHz": 0.796, "highest_NQR_line_MHz": 0.653}, "N2": {"Vzz_1e21_V_per_m2": -1.84, "asymmetry": 0.56, "isotope": "14N", "quadrupole_coupling_size_MHz": 0.911, "highest_NQR_line_MHz": 0.81}}}, "structure": {"cell": {"a": 6.795, "c": 16.838}, "sites": [["Na", "3a", 0, 0, 0], ["Na", "9e", 0.5, 0, 0], ["U", "9d", 0.5, 0, 0.5], ["Mo", "3b", 0, 0, 0.5], ["N", "6c", 0, 0, 0.2301], ["N", "18h", 0.1636, 0.8364, 0.1045]], "relaxed_in": "r²SCAN", "starting_structure": "a calculated one from the Alexandria database"}, "ground_state": {"method": "r²SCAN", "program": "dft", "energy_above_hull_meV_per_atom": 69, "magnetic_order": "antiferromagnetic", "kind_of_order_is_decided_in_this_method": false}, "notes_on_the_results": {"notes": ["In 10²¹ V/m², Vzz comes out as +73.3 (asymmetry 0.32) at U. That isn't given as a value, since the f shell may be partly filled, and this calculation can't be relied on for which of its orbitals are filled.", "The gradients are those of the magnetic state, whose order, uneven filling of the orbitals or slight distortion can give a site a gradient or an asymmetry that the structure's symmetry forbids. Where it makes a site's atoms differ, the largest is given. Vzz runs from −0.64 to −0.63 at Na1, from −0.78 to −0.65 at Na2, from +70.6 to +73.3 at U and from −1.84 to −1.61 at N2. An NQR line leaves out the hyperfine field of that order, which would split it.", "Where the asymmetry is near 1, Vzz's sign and axis say little.", "The remaining notes are on the crystal's structure and ground state.", "The magnetic order is undecided, since the states that were compared may fill their orbitals differently.", "In its magnetic order, a distortion strains the crystal by up to 0.8% and shifts atoms by up to 0.04 Å, which is averaged out in the structure that is given."]}, "run_times": {"this_property": ["r²SCAN single point with electric field gradients (64 atoms, 64 k-points, spin-polarised): 5.5 min on 16 vCPUs (Intel Xeon)."]}}